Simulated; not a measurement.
{"formula": "Ti5Si4", "space_group": "Pnma", "property": "surface energy and work function", "of": {"face": "(0 0 1)", "termination": "4 Ti, with Si at 0.21 Å beneath it as cut"}, "method": {"name": "r²SCAN on a slab", "program": "dft", "known_error": "In our r²SCAN tests, work functions were 0.2 eV too low on average and up to 0.7 (37 faces of 16 crystals), and five elements' mean surface energies within 21% of measurement; compounds' are untested."}, "notes": ["The surface stress is rough: in our test on one face of a metal, it went from 0.8 to 1.9 N/m with the mesh and the thickness.", "The cut breaks 29.3 Ti–Si (2.48 to 2.80 Å) and 24.4 Ti–Ti (2.89 to 3.40 Å) bonds per nm², for the two new faces together.", "The slab is bare and stoichiometric. A learned potential (PET-OMat) chose its cut and starting positions, from which r²SCAN relaxed it. A reconstruction may have been missed, and no other thickness was tried."], "values": {"surface_energy_J_per_m2": 2.37, "work_function_eV": 3.38, "tensile_surface_stress_averaged_over_directions_N_per_m": 0.8, "outer_atoms_move_out_from_slab_middle_A": {"Ti": {"least": -0.43, "greatest": -0.02}}}, "structure": {"cell": {"a": 6.488, "b": 12.638, "c": 6.62}, "sites": [["Ti", "4c", 0.1643, 0.25, 0.0039], ["Ti", "8d", 0.0019, 0.0958, 0.6768], ["Ti", "8d", 0.1594, 0.6261, 0.8271], ["Si", "4c", 0.0397, 0.25, 0.3926], ["Si", "4c", 0.2997, 0.25, 0.6426], ["Si", "8d", 0.1743, 0.0381, 0.0339]], "relaxed_in": "r²SCAN", "starting_structure": "a calculated one from the Materials Cloud three-dimensional crystals database, as copied in the data set Massive Atomic Diversity", "slab": {"atoms": 72, "thickness_A": 13.2, "surface_cell": {"a": 6.49, "b": 12.64, "gamma": 90.0}}}, "ground_state": {"method": "r²SCAN", "program": "dft", "energy_above_hull_meV_per_atom": 0, "magnetic_order": "none"}, "notes_on_the_results": {"notes": ["Another cut of this face gives 2.32 J/m²."]}, "run_times": {"this_property": ["The learned potential PET-OMat, first guess at the structure, which DFT may not use (36 atoms): 11 s on 4 vCPUs (Intel Xeon).", "The learned potential PET-OMat, screening and relaxations of candidate slabs, 4 runs: from 59 s (at most 112 atoms, 1 face) to 4.0 min (at most 112 atoms, 12 faces) on 16 vCPUs (AMD EPYC), summing to 7.9 min.", "r²SCAN relaxation in a fixed cell, 4 runs (cell with vacuum): from 37 s (36 atoms, 36 k-points, 5 steps) to 2.4 min (72 atoms, 18 k-points, 6 steps) on 16 vCPUs, summing to 5.8 min.", "r²SCAN single point, 2 runs (36 atoms): 59 s (81 k-points, cell with vacuum) and 1.8 min (486 k-points) on 4 vCPUs (AMD EPYC 9R45).", "r²SCAN single point, 5 runs: from 47 s (36 atoms, 450 k-points) to 2.4 min (72 atoms, 45 k-points, cell with vacuum) on 16 vCPUs (AMD EPYC), summing to 7.1 min.", "Together these used 5.7 vCPU-hours.", "These runs were for 4 cuts of its faces together."]}}